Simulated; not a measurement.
{"reaction": "Bi(OH)2 → Bi(OH) + OH", "what": "Loss of OH from dihydroxobismuth as a radical, in the gas", "ligands": {"OH": "hydroxo"}, "about": "Each species is calculated as one uncharged molecule in vacuum, in its lowest form found, whatever its form in a real solid, liquid or vapour. Molecules are chosen to fill series, and some have never been made.", "series": ["Loss of OH from M(OH)2 as a radical, in the gas", "Loss of X from BiX2 as a radical, in the gas", "Loss of OH from Bi(OH)ₙ as a radical, in the gas"], "method": {"program": "The DFT code, in Gaussian basis sets, with all electrons and scalar relativity (X2C).", "structures": "Shapes, conformers and spins were searched with the learned potential OrbMol-v2. The lowest few of each spin were then relaxed in PBE0-D3(BJ), which also gave the harmonic vibrations. That used x2c-TZVPPall on C and H, and the energies' basis on other atoms.", "energies": "Single points on those structures, each with a search for lower electronic states, in x2c-TZVPPall (quadruple zeta from K on) with added diffuse functions, and with no counterpoise correction. Open shells are unrestricted, and so is a singlet where that lowers it. Each species has the spin that is lowest in ωB97M-V, which is the main method. ωB97M(2) is a double hybrid.", "CCSD(T)": "On restricted Hartree–Fock orbitals, in x2c-TZVPPall, plus MP2's change on going to x2c-QZVPPall with added diffuse functions. Hf to Hg instead have cc-pwCVTZ-PP and cc-pwCVQZ-PP, with core potentials. The valence is correlated, with any shells just under it, and the rest is frozen. It isn't extrapolated to a complete basis.", "thermal_terms": "An ideal gas at 1 bar, of rigid rotors with PBE0-D3(BJ)'s unscaled harmonic vibrations. The entropy of modes under about 100 cm⁻¹ is damped by Grimme's formula. Only one conformer counts, so entropies and free energies of floppy molecules are rough. All the methods share these terms, and the spin–orbit shift.", "charges_and_bond_orders": "Intrinsic charges and spin populations come from the DFT code's own form of intrinsic atomic orbitals, and bond orders are Wiberg–Mayer indices in similar orbitals.", "spin_orbit_coupling": "Its shift is that of self-consistent two-component PBE0, in a triple-zeta basis with spin–orbit core potentials on heavy atoms. A light degenerate radical has its first-order lowering instead, and a free F, Cl or Br atom has its hydride's shift plus that lowering (an atom's from the DFT code's built-in PBE atom)."}, "check_against_measurements": "This reaction counts as unchecked, as the check had too few cases like it. On 36 measured main-group bond enthalpies (nearly all to H, halogens or alkyls, and none of them to Ga or In), ωB97M-V is off by a mean of 10 kJ/mol (3.1%), and passes the marks that were set beforehand.", "check_of_the_search": "Of 139 random reactions that were searched again, with 2.5 times the effort and other random starts, 0 of 263 species and 2 of 32 saddles came out over 4 kJ/mol lower. The largest fall in a barrier was 41 kJ/mol (13%). The reaction enthalpies moved by a mean of 0.1 kJ/mol (0.04%). That leaves out 1 whose repeat hadn't ended.", "products_less_reactants": {"enthalpy_at_298_K_kJ_per_mol": {"ωB97M-V": 259.8, "PBE0-D3(BJ)": 253.4, "r²SCAN-D4": 256.7, "ωB97M(2)": 264.6, "CCSD(T)": 256.5}, "agreement": "The 5 values agree on its sign. They span 11 kJ/mol, or 4% of ωB97M-V's.", "its_parts_kJ_per_mol": {"ωB97M-V electronic energy": 316.8, "spin–orbit shift": -48.7, "PBE0-D3(BJ) zero-point energy": -11.8, "heating to 298 K": 3.5}, "PBE0-D3(BJ)_entropy_at_298_K_J_per_mol_K": 127, "ωB97M-V_Gibbs_energy_at_1_bar_kJ_per_mol": {"298 K": 222, "500 K": 195, "700 K": 169}, "D3(BJ)_dispersion's_part_of_PBE0's_value_kJ_per_mol": 3.4}, "the_broken_bond_in_PBE0-D3(BJ)": {"ligand": "OH", "distances_Å": {"Bi–O": 2.065}, "bond_order": 0.81, "relaxed_force_constant_N_per_m": 268, "ligand's_intrinsic_charge_e": -0.48, "ligand's_Bader_charge_e": -0.6, "electronic_energy_to_part_the_unrelaxed_fragments_kJ_per_mol": 310, "their_relaxation_afterwards_kJ_per_mol": {"the rest": 0, "the ligand": 0}}, "ceilings_on_the_rate": {"method": "A rough ceiling, as no path was searched: the equilibrium constant, times the rate at which the two products would rejoin if every collision of hard spheres 5 Å across did so, and at most kT/h. A barrier to rejoining, a change of spin or the need to line up makes the real rate lower, perhaps by powers of ten. It's the forward rate alone, in the high-pressure limit, so a small molecule at a reactor's pressure can be far slower, and a surface far faster. The rates aren't checked against measurements, and an error of 10 kJ/mol changes one 8-fold at 300 °C. The methods share their entropies, whose error can be tenfold too, and isn't in the spread.", "200 °C": {"log10_of_the_rate_per_s": {"ωB97M-V": -11.9, "PBE0-D3(BJ)": -11.2, "r²SCAN-D4": -11.6, "ωB97M(2)": -12.5, "CCSD(T)": -11.6}, "spread_across_methods_in_powers_of_ten": 1.2, "in_ωB97M-V": {"set_by": "the products' parting", "ΔH_kJ_per_mol": 259, "log10_of_the_prefactor_of_exp(−ΔH/RT)_per_s": 16.7}}, "300 °C": {"log10_of_the_rate_per_s": {"ωB97M-V": -7.0, "PBE0-D3(BJ)": -6.4, "r²SCAN-D4": -6.7, "ωB97M(2)": -7.4, "CCSD(T)": -6.7}, "spread_across_methods_in_powers_of_ten": 1.0, "in_ωB97M-V": {"set_by": "the products' parting", "ΔH_kJ_per_mol": 258, "log10_of_the_prefactor_of_exp(−ΔH/RT)_per_s": 16.6}}, "400 °C": {"log10_of_the_rate_per_s": {"ωB97M-V": -3.5, "PBE0-D3(BJ)": -3.0, "r²SCAN-D4": -3.2, "ωB97M(2)": -3.8, "CCSD(T)": -3.2}, "spread_across_methods_in_powers_of_ten": 0.9, "in_ωB97M-V": {"set_by": "the products' parting", "ΔH_kJ_per_mol": 258, "log10_of_the_prefactor_of_exp(−ΔH/RT)_per_s": 16.5}}}, "species": [{"species": "Bi(OH)2", "name": "dihydroxobismuth", "formula": "H2BiO2", "spin": "doublet", "⟨S²⟩_in_ωB97M-V": 0.753, "starts_relaxed": {"by the learned potential": 32, "by DFT, until clearly higher": 3}, "in_PBE0-D3(BJ)": {"bonds_to_the_centre": [{"ligand": "OH", "count": 2, "distances_Å": {"Bi–O": 2.065}, "bond_order": 0.81, "relaxed_force_constant_N_per_m": 268, "ligand's_intrinsic_charge_e": -0.48}], "angles_degrees": {"O–Bi–O": [97]}, "centre's_charge_e": {"intrinsic": 0.97, "Bader": 1.19}, "centre's_intrinsic_spin_population": 0.93, "dipole_moment_D": 1.19, "highest_filled_level_eV": -5.59, "orbital_gap_eV": 3.02, "zero_point_energy_kJ_per_mol": 65.7, "entropy_at_298_K_J_per_mol_K": 327, "strongest_harmonic_infrared_bands_[cm⁻¹,km/mol]": [[289, 70], [545, 122], [572, 77], [801, 69], [3878, 144]], "atoms_Å": "Bi 0.000 0.000 0.000; O 1.668 -0.604 1.057; H 1.427 -1.082 1.854; O -0.961 0.925 1.575; H -0.358 1.480 2.076"}}, {"species": "Bi(OH)", "name": "hydroxobismuth", "formula": "HBiO", "spin": "triplet", "⟨S²⟩_in_ωB97M-V": 2.004, "spins_tried": ["singlet", "triplet"], "electronic_energies_of_other_low_spins_over_this_one_kJ_per_mol": {"broken-symmetry singlet (a mixture of spins, with ⟨S²⟩ = 0.98 in ωB97M-V)": {"ωB97M-V": 21.7, "PBE0-D3(BJ)": 27.5, "r²SCAN-D4": 26.3, "ωB97M(2)": 26.4}}, "starts_relaxed": {"by the learned potential": 18, "by DFT, until clearly higher": 6}, "in_PBE0-D3(BJ)": {"bonds_to_the_centre": [{"ligand": "OH", "count": 1, "distances_Å": {"Bi–O": 2.073}, "bond_order": 0.89, "relaxed_force_constant_N_per_m": 273, "ligand's_intrinsic_charge_e": -0.46}], "centre's_charge_e": {"intrinsic": 0.46, "Bader": 0.58}, "centre's_intrinsic_spin_population": 1.92, "dipole_moment_D": 1.95, "highest_filled_level_eV": -5.69, "orbital_gap_eV": 3.09, "zero_point_energy_kJ_per_mol": 31.4, "entropy_at_298_K_J_per_mol_K": 271, "strongest_harmonic_infrared_bands_[cm⁻¹,km/mol]": [[554, 93], [806, 47], [3888, 86]], "atoms_Å": "Bi 0.000 0.000 0.000; O -0.930 0.314 -1.825; H -0.444 0.938 -2.370"}}, {"species": "OH", "name": "hydroxyl radical", "formula": "HO", "smiles": "[OH]", "spin": "doublet", "⟨S²⟩_in_ωB97M-V": 0.753}], "run_times": ["search over shapes, conformers and spins, with the learned potential OrbMol-v2, 3 runs (2 to 5 atoms): 14 to 21 s each on 4 vCPUs (AMD EPYC, Intel Xeon).", "PBE0-D3(BJ) relaxations and vibrations, in the DFT code, 3 runs (2 to 5 atoms): 5 to 334 s each on 4 vCPUs (AMD EPYC).", "single points in four functionals, with PBE0's charges and bond orders, in the DFT code, 4 runs (2 to 5 atoms): 8 to 76 s each on 4 vCPUs (AMD EPYC).", "PBE0 single points without and with spin–orbit coupling, in the DFT code, 3 runs (2 to 5 atoms): 4 to 18 s each on 4 vCPUs (AMD EPYC).", "CCSD(T) in a triple-zeta basis, and MP2 in a quadruple-zeta one, in the DFT code, 2 runs (3 to 5 atoms): 20 to 45 s each on 8 vCPUs (AMD EPYC).", "CCSD(T) in a triple-zeta basis, and MP2 in a quadruple-zeta one, in the DFT code (2 atoms): 3 s on 4 vCPUs (AMD EPYC).", "PBE0-D3(BJ) single points of the two unrelaxed fragments, in the DFT code (3 atoms): 7 s on 4 vCPUs (AMD EPYC)."]}